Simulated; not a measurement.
{"formula": "HgO2", "space_group": "Pbca", "property": "effective masses", "method": {"name": "r²SCAN+rVV10 without spin–orbit coupling or phonons, as the bare bands' conductivity masses, averaged over each edge's carriers at 300 K", "program": "The DFT code and BoltzTraP2 26.3.1"}, "notes": ["A carrier's mass is the harmonic mean over directions.", "The distance to the next band is the least at one k-point, among the states within 0.1 eV of the edge.", "Spin–orbit coupling on its heavy atoms can change the masses markedly.", "Coordinates of k are in the reciprocal axes of the conventional cell."], "caution": "Some of these results are doubtful; see the notes after them.", "values": {"electron_mass_mₑ": 0.5, "electron_masses_by_direction_mₑ": {"along a": 0.25, "along c": 0.92, "along b": 1.1}, "electron_density_of_states_mass_mₑ": 0.96, "effective_density_of_conduction_states_at_300_K_per_cm3": 2.4e+19, "conduction_bottom_at": "near k = (0.29, 0, 0)", "distance_to_the_next_conduction_band_eV": 1.65, "hole_mass_mₑ": 1.1, "hole_masses_by_direction_mₑ": {"along b": 0.73, "along a": 1.1, "along c": 2.7}, "hole_density_of_states_mass_mₑ": 1.4, "effective_density_of_valence_states_at_300_K_per_cm3": 4.2e+19, "valence_top_at": "Γ", "distance_to_the_next_valence_band_eV": 0.0}, "structure": {"cell": {"a": 4.818, "b": 6.053, "c": 5.975}, "sites": [["Hg", "4a", 0, 0, 0], ["O", "8c", 0.0853, 0.0735, 0.4308]], "relaxed_in": "r²SCAN+rVV10", "starting_structure": "a measured one from the Crystallography Open Database"}, "ground_state": {"method": "r²SCAN+rVV10", "program": "dft", "energy_above_hull_meV_per_atom": 302, "magnetic_order": "none"}, "notes_on_the_results": {"notes": ["The gap of these bands, 0.61 eV, is well under HSE06's with spin–orbit coupling, 1.72, so a light band's mass is probably too light.", "The remaining notes are on the crystal's structure and ground state.", "At its size, the gap in r²SCAN+rVV10 is typically 20 to 40% too narrow, by our tests, and can be under half the real one."], "on_the_method": {"known_error": "These bands' gap is far from HSE06's, which our tests don't cover, and a light band's mass can then be off by a factor of two or more."}}, "run_times": {"this_property": ["r²SCAN+rVV10 single point with band energies, 6 runs (12 atoms, 120 k-points): from 7 s (bands at 63 k-points) to 10 s (bands at 320 k-points) on 16 vCPUs (AMD EPYC), summing to 49 s.", "r²SCAN+rVV10 single point with band energies (12 atoms, 120 k-points, bands at 1 k-point): 9 s on 4 vCPUs (AMD EPYC).", "BoltzTraP2, band interpolation and Boltzmann transport (12 atoms, 4 bands, 765 irreducible k-points): 32 s on 4 vCPUs (AMD EPYC).", "Together these used 16 vCPU-minutes."]}}